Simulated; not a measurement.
{"subject": "Diffusion of one Si adatom on Ir(111)", "series": ["Adatoms on Ir(111), in which the adatom changes", "Si adatoms on metals' close-packed faces, in which the substrate's metal changes"], "substrate": "The cell has Ir₆₄ and one adatom, in 10.84 × 10.84 Å at 60°, and is 22.1 Å high. It was cut from the fcc crystal (a = 3.834 Å in r²SCAN+rVV10), with close-packed rows along x, and its lowest 32 atoms are held. The clean slab was relaxed in each semilocal method, also from one random shake, which found nothing lower by over 0.02 eV. No other reconstruction was tried, whatever the real face does.", "method": {"r²SCAN+rVV10": "Plane-wave PAW in the DFT code, with a cutoff of 570 eV (the middle of a smooth one), 3 × 3 k-points centred on Γ, Gaussian smearing of 0.15 eV extrapolated to zero, and a dipole correction. Sites and saddles were run without spin, unless a test of each found a lower magnetic state. Each site and saddle is converged to 0.03 eV/Å on DFT's own forces, and each saddle's DFT curvature along its path is negative or nearly zero, unless a doubt says otherwise. Forces had an SCF tolerance of 1e-6 eV an atom, which is looser than the default. Each energy had the default, and the program's search for lower electronic states.", "PBEsol": "Converged in the same way at its own lattice constant (-0.1%), with a cutoff of 420 eV. Its points began at r²SCAN+rVV10's, and it had no search of its own for other sites or paths.", "RPBE": "Converged in the same way at its own lattice constant (+1.4%), with a cutoff of 420 eV. Its points began at r²SCAN+rVV10's, and it had no search of its own for other sites or paths.", "search": "The learned potential PET-MAD-S v1.6.0 and then PET-OMAD-S v1.0.0, corrected to this case's 11 r²SCAN+rVV10 points, proposed the structures. From 6 unlike places it found 2 sites and traced 2 paths between sites, and 4 exchanges with one surface atom, of which DFT followed the lowest if it came within about 0.6 eV of the hops. Every energy here is DFT's, but which sites a saddle joins, and the stability of each point in other directions, rest on that corrected potential. An exchange that DFT didn't follow can still end far below the adatom's lowest site.", "left_out": "The energies have no zero-point or thermal part, and no spin–orbit coupling. The cell is neutral, and the surface has no defects but those named."}, "known_errors": ["Against 87 measured barriers on flat faces, mostly of metals, r²SCAN+rVV10's median error is 26% (0.08 eV), more often too high than too low, which misses our mark of 20%. Between cases that share an adatom or a substrate and differ by over 0.1 eV, it has the right order in 169 of 186 pairs, with a mean error of 47% of the mean difference. The measurements have errors too, and those of different laboratories sometimes differ severalfold. On the 67 that all three have, the median errors are 25% in r²SCAN+rVV10, 26% in PBEsol and 19% in RPBE.", "Against 26 measured adsorption energies of metal atoms, nearly all on metals, r²SCAN+rVV10's median error is 26% (0.53 eV; always guessing the measured median gives 15%), and it binds too strongly in 21. That misses our mark of 10%.", "A harder search from other starts, begun on another potential, was made for 24 random cases of this sort. It changed none of 31 barriers by over 0.03 eV, and 2 more had a value in only one of the searches. Rearranged structures are only met by chance, and it met one over 0.1 eV below the usual search's lowest in 1 of those cases. In one its lowest site was 1.6 eV (20%) higher.", "In 15 random cases on flat metals, two more layers with a finer k-mesh and more vacuum changed barriers by a mean of 0.01 eV (2% of their mean size) and at most 0.03 eV, and adsorption energies by a mean of 0.04 eV (1% or less of their mean size) and at most 0.14 eV. In 1 case the larger cell gave no barrier. In one more the two cells' lowest sites were unlike structures, 2.8 eV apart.", "In 11 random cases on flat metals, a wider cell changed barriers by a mean of 0.01 eV (3% of their mean size) and at most 0.07 eV, and adsorption energies by a mean of 0.04 eV (1% of their mean size) and at most 0.11 eV. In one more the two cells' lowest sites were unlike structures, 1.1 eV apart."], "meanings": "An adsorption energy is from the clean slab and the free atom, and is negative where the atom binds. A barrier for hopping is the highest saddle on the lowest route that was found from the adatom's lowest site to a copy of it, less that site's energy. A structure counts as rearranged, and not as a site, if an atom of the slab has left its place, or if the adatom lies over 2 Å below where it would touch the slab from above (by covalent radii).", "energies_eV": {"barrier for hopping, in the easiest direction": {"r²SCAN+rVV10": 0.35, "PBEsol": 0.331, "RPBE": 0.306}, "adsorption energy": {"r²SCAN+rVV10": -6.069, "PBEsol": -6.16, "RPBE": -5.303}}, "agreement_between_methods": ["The barrier for hopping spans 0.044 eV among these 3 methods, or 13% of their mean size.", "The adsorption energy spans 0.857 eV among these 3 methods, or 15% of their mean size.", "They agree on the sign of each energy that more than one of them gives."], "rates_per_second": {"about": "At 25, 100, 250 and 400 °C, for crossing one copy of that saddle from the site that its barrier counts from, by transition-state theory with no tunnelling or recrossing. Every method takes r²SCAN+rVV10's prefactors, which treat the adatom alone, on a held slab, as a quantum harmonic oscillator. The prefactors haven't been checked against measurements, and an error of 0.1 eV in a barrier changes a rate 49-fold at 25 °C and 5.6-fold at 400 °C.", "hopping, in the easiest direction": {"prefactor": "5.5e12, 5.5e12, 5.4e12, 5.4e12 (from vibrations of 6.7, 6.7 and 10.6 THz at the site, and 8.0 and 11.0 THz across the saddle)", "r²SCAN+rVV10": "6.7e6, 1.0e8, 2.3e9, 1.3e10", "PBEsol": "1.4e7, 1.8e8, 3.5e9, 1.8e10", "RPBE": "3.7e7, 4.0e8, 6.1e9, 2.8e10", "fastest_over_slowest": "5.5, 3.9, 2.7, 2.1"}}, "routes_in_r²SCAN+rVV10": {"barrier for hopping, in the easiest direction": "Routes of this height span the whole plane. On the corrected potential one of them has 2 moves, of 1.6 and 1.6 Å, and advances by (1.4, 2.4) Å."}, "sites_and_saddles_in_r²SCAN+rVV10": {"lowest site": {"place": "an hcp hollow (above an atom of the second layer)", "nearest_neighbours_A": "3 Ir at 2.35", "height_over_the_clean_slab's_outermost_atom_A": 1.74, "most_displaced_atom_of_the_slab": "Ir, by 0.11 Å", "adatom's_Bader_charge_e": 1.11, "adatom's_Hirshfeld_moment_muB": 0.0, "change_in_the_work_function_eV": -0.15, "atoms_around_the_adatom_A": "Si 0.00 0.00 0.00; Ir 1.43 0.82 -1.67; Ir 0.00 -1.65 -1.67; Ir -1.43 0.82 -1.67; Ir 0.00 3.16 -1.74; Ir 2.74 -1.58 -1.74; Ir -2.74 -1.58 -1.74; Ir 0.00 0.00 -3.90"}, "saddle of the hop": {"energy_over_the_lowest_site_eV": 0.35, "place": "a bridge", "nearest_neighbours_A": "2 Ir at 2.30", "height_over_the_clean_slab's_outermost_atom_A": 1.86, "most_displaced_atom_of_the_slab": "Ir, by 0.10 Å", "adatom's_Bader_charge_e": 1.05, "adatom's_Hirshfeld_moment_muB": 0.0, "change_in_the_work_function_eV": -0.15, "adatom's_rough_share_of_the_motion_along_the_path": 0.96, "atoms_around_the_adatom_A": "Si 0.00 0.00 0.00; Ir -0.72 -1.23 -1.80; Ir 0.71 1.24 -1.80; Ir 2.02 -1.16 -1.82; Ir -2.08 1.20 -1.82; Ir 3.39 1.20 -1.86; Ir 0.66 -3.54 -1.86; Ir -3.43 -1.17 -1.87; Ir -0.71 3.55 -1.87; Ir -0.70 0.41 -4.02"}, "other site 1": {"energy_over_the_lowest_site_eV": 0.065, "place": "an fcc hollow (above no atom of the second layer)", "nearest_neighbours_A": "3 Ir at 2.36", "height_over_the_clean_slab's_outermost_atom_A": 1.82, "most_displaced_atom_of_the_slab": "Ir, by 0.09 Å", "adatom's_Bader_charge_e": 1.05, "adatom's_Hirshfeld_moment_muB": 0.0, "change_in_the_work_function_eV": -0.11, "atoms_around_the_adatom_A": "Si 0.00 0.00 0.00; Ir 1.39 -0.80 -1.74; Ir 0.00 1.60 -1.74; Ir -1.39 -0.80 -1.74; Ir 2.74 1.58 -1.82; Ir -2.74 1.58 -1.82; Ir 0.00 -3.17 -1.82"}}, "clean_surface": {"work_function_eV": {"r²SCAN+rVV10": 5.57, "PBEsol": 5.57, "RPBE": 5.31}, "top_layer's_d_band_centre_from_the_Fermi_level_eV": {"r²SCAN+rVV10": {"Ir": -2.32}}}, "free_atom": {"moment_muB": {"r²SCAN+rVV10": 2.0, "PBEsol": 2.0, "RPBE": 2.0}}, "run_times": ["r²SCAN+rVV10 relaxation of a bulk metal in the DFT code (1 atoms): 12 s on 8 vCPUs (AMD EPYC).", "r²SCAN+rVV10 relaxation of a clean slab (64 atoms): 551 s on 16 vCPUs (AMD EPYC).", "search for sites and paths on the learned potential PET-MAD-S v1.6.0 (65 atoms): 265 s on 8 vCPUs (AMD EPYC).", "r²SCAN+rVV10 single points that steer the search in the DFT code (65 atoms): 215 s on 16 vCPUs (AMD EPYC).", "search for sites and paths on the learned potential PET-OMAD-S v1.0.0, corrected to the DFT points so far, 2 runs (65 atoms): 69 to 125 s each on 8 vCPUs (Intel Xeon).", "r²SCAN+rVV10 points that settle a minimum, and its search for lower states, in the DFT code, 2 runs (65 atoms): 571 to 681 s each on 16 vCPUs (AMD EPYC, Intel Xeon).", "r²SCAN+rVV10 points that settle a saddle, and its search for lower states, in the DFT code (65 atoms): 832 s on 16 vCPUs (AMD EPYC).", "r²SCAN+rVV10 single point of a clean slab, with the search for lower states, in the DFT code (64 atoms): 474 s on 16 vCPUs (AMD EPYC).", "r²SCAN+rVV10 states of a free atom in the DFT code (1 atoms): 167 s on 8 vCPUs (AMD EPYC).", "r²SCAN+rVV10 single points for the adatom's vibrations in the DFT code, 2 runs (65 atoms): 328 to 336 s each on 16 vCPUs (Intel Xeon).", "PBEsol relaxation of a bulk metal in the DFT code (1 atoms): 8 s on 8 vCPUs (AMD EPYC).", "PBEsol relaxation of a clean slab, 2 runs (64 atoms): 17 to 185 s each on 16 vCPUs (AMD EPYC).", "PBEsol single point of a clean slab, with the search for lower states, in the DFT code (64 atoms): 175 s on 16 vCPUs (AMD EPYC).", "PBEsol states of a free atom in the DFT code (1 atoms): 39 s on 8 vCPUs (AMD EPYC).", "PBEsol points that settle a minimum, and its search for lower states, in the DFT code, 2 runs (65 atoms): 345 to 384 s each on 16 vCPUs (AMD EPYC, Intel Xeon).", "PBEsol points that settle a saddle, and its search for lower states, in the DFT code (65 atoms): 187 s on 16 vCPUs (AMD EPYC).", "RPBE relaxation of a bulk metal in the DFT code (1 atoms): 9 s on 8 vCPUs (AMD EPYC).", "RPBE relaxation of a clean slab, 2 runs (64 atoms): 16 to 190 s each on 16 vCPUs (AMD EPYC).", "RPBE single point of a clean slab, with the search for lower states, in the DFT code (64 atoms): 210 s on 16 vCPUs (AMD EPYC).", "RPBE states of a free atom in the DFT code (1 atoms): 31 s on 8 vCPUs (AMD EPYC).", "RPBE points that settle a minimum, and its search for lower states, in the DFT code, 2 runs (65 atoms): 245 to 636 s each on 16 vCPUs (Intel Xeon).", "RPBE points that settle a saddle, and its search for lower states, in the DFT code (65 atoms): 259 s on 16 vCPUs (Intel Xeon)."]}